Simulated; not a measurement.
{"series": "Responses to fields and strains: AlN with 2 X on cation sites and 2 Gd on cation sites, in a cell of 48 formula units, stress-free", "what_changes": "the element X", "about": "These values are gathered from the members' own records, and the series may have further members that aren't given here. A pair of members is compared in the methods that have both. The methods disagree on it if two put it in opposite orders, each by more than any stated margin, and it's otherwise too close to tell if one is within that margin. Signs are counted likewise. A percentage is null where the mean size is within the margin. Agreement between methods doesn't show that they're right.", "quantities": [{"quantity": "the wurtzite phase's static permittivity along c", "methods_and_checks": ["DFT, for one domain at 0 K, from structures that the learned potential PET-MAD proposed. Each functional has its own relaxations. Against measurements, the static permittivity of stress-free cells in r²SCAN+rVV10 had errors of −35 to +15% (9 values) in AlN and its alloys."], "members": [{"member": "B", "r²SCAN+rVV10": 9.8, "r²SCAN": 9.83, "PBEsol": 10.43, "LDA": 10.16, "HSE06": 9.75}, {"member": "In", "r²SCAN+rVV10": 9.83, "r²SCAN": 9.86, "PBEsol": 10.5, "LDA": 10.22, "HSE06": 9.8}, {"member": "Ga", "r²SCAN+rVV10": 9.69, "r²SCAN": 9.72, "PBEsol": 10.35, "LDA": 10.08, "HSE06": 9.67}], "agreement": {"margin": 0.05, "all methods": {"on_each_member's_sign": {"agree": 3, "disagree": 0}, "on_each_pair's_order": {"agree": 2, "disagree": 0, "too_close_to_tell": 1}}, "r²SCAN against r²SCAN+rVV10": {"on_each_member's_sign": {"agree": 3, "disagree": 0}, "on_each_pair's_order": {"agree": 2, "disagree": 0, "too_close_to_tell": 1}, "mean_difference": 0.03, "mean_absolute_difference_as_percent_of_the_mean_size": 0.3, "mean_absolute_difference_in_changes_between_members_as_percent_of_their_mean_size": 0.0}, "PBEsol against r²SCAN+rVV10": {"on_each_member's_sign": {"agree": 3, "disagree": 0}, "on_each_pair's_order": {"agree": 2, "disagree": 0, "too_close_to_tell": 1}, "mean_difference": 0.653, "mean_absolute_difference_as_percent_of_the_mean_size": 6.7, "mean_absolute_difference_in_changes_between_members_as_percent_of_their_mean_size": 28.6}, "LDA against r²SCAN+rVV10": {"on_each_member's_sign": {"agree": 3, "disagree": 0}, "on_each_pair's_order": {"agree": 2, "disagree": 0, "too_close_to_tell": 1}, "mean_difference": 0.38, "mean_absolute_difference_as_percent_of_the_mean_size": 3.9, "mean_absolute_difference_in_changes_between_members_as_percent_of_their_mean_size": 21.4}, "HSE06 against r²SCAN+rVV10": {"on_each_member's_sign": {"agree": 3, "disagree": 0}, "on_each_pair's_order": {"agree": 2, "disagree": 0, "too_close_to_tell": 1}, "mean_difference": -0.0333, "mean_absolute_difference_as_percent_of_the_mean_size": 0.3, "mean_absolute_difference_in_changes_between_members_as_percent_of_their_mean_size": 21.4}}}, {"quantity": "the wurtzite phase's e33, in C/m²", "methods_and_checks": ["DFT, for one domain at 0 K, from structures that the learned potential PET-MAD proposed. Each functional has its own relaxations. Against measurements, the constants e of stress-free cells in r²SCAN+rVV10 had errors of −13 to +24% (14 values) in AlN and its alloys."], "members": [{"member": "B", "r²SCAN+rVV10": 1.51, "r²SCAN": 1.46, "PBEsol": 1.59, "LDA": 1.65, "HSE06": 1.53}, {"member": "In", "r²SCAN+rVV10": 1.52, "r²SCAN": 1.47, "PBEsol": 1.59, "LDA": 1.65, "HSE06": 1.53}, {"member": "Ga", "r²SCAN+rVV10": 1.5, "r²SCAN": 1.45, "PBEsol": 1.57, "LDA": 1.64, "HSE06": 1.52}], "agreement": {"margin": 0.015, "all methods": {"on_each_member's_sign": {"agree": 3, "disagree": 0}, "on_each_pair's_order": {"agree": 0, "disagree": 0, "too_close_to_tell": 3}}, "r²SCAN against r²SCAN+rVV10": {"on_each_member's_sign": {"agree": 3, "disagree": 0}, "on_each_pair's_order": {"agree": 1, "disagree": 0, "too_close_to_tell": 2}, "mean_difference": -0.05, "mean_absolute_difference_as_percent_of_the_mean_size": 3.3, "mean_absolute_difference_in_changes_between_members_as_percent_of_their_mean_size": null}, "PBEsol against r²SCAN+rVV10": {"on_each_member's_sign": {"agree": 3, "disagree": 0}, "on_each_pair's_order": {"agree": 1, "disagree": 0, "too_close_to_tell": 2}, "mean_difference": 0.0733, "mean_absolute_difference_as_percent_of_the_mean_size": 4.9, "mean_absolute_difference_in_changes_between_members_as_percent_of_their_mean_size": null}, "LDA against r²SCAN+rVV10": {"on_each_member's_sign": {"agree": 3, "disagree": 0}, "on_each_pair's_order": {"agree": 0, "disagree": 0, "too_close_to_tell": 3}, "mean_difference": 0.137, "mean_absolute_difference_as_percent_of_the_mean_size": 9.1, "mean_absolute_difference_in_changes_between_members_as_percent_of_their_mean_size": null}, "HSE06 against r²SCAN+rVV10": {"on_each_member's_sign": {"agree": 3, "disagree": 0}, "on_each_pair's_order": {"agree": 0, "disagree": 0, "too_close_to_tell": 3}, "mean_difference": 0.0167, "mean_absolute_difference_as_percent_of_the_mean_size": 1.1, "mean_absolute_difference_in_changes_between_members_as_percent_of_their_mean_size": null}}}, {"quantity": "the wurtzite phase's d33 with its plane clamped, in pm/V", "methods_and_checks": ["DFT, for one domain at 0 K, from structures that the learned potential PET-MAD proposed. Each functional has its own relaxations. Against measurements, the constants d of stress-free cells in r²SCAN+rVV10 had errors of −22 to +28% (9 values) in AlN and its alloys."], "members": [{"member": "B", "r²SCAN+rVV10": 4.09, "r²SCAN": 3.97, "PBEsol": 4.66, "LDA": 4.62, "HSE06": 4.19}, {"member": "In", "r²SCAN+rVV10": 4.29, "r²SCAN": 4.17, "PBEsol": 4.87, "LDA": 4.83, "HSE06": 4.38}, {"member": "Ga", "r²SCAN+rVV10": 4.15, "r²SCAN": 4.03, "PBEsol": 4.74, "LDA": 4.7, "HSE06": 4.26}], "agreement": {"margin": 0.05, "all methods": {"on_each_member's_sign": {"agree": 3, "disagree": 0}, "on_each_pair's_order": {"agree": 3, "disagree": 0}}, "r²SCAN against r²SCAN+rVV10": {"on_each_member's_sign": {"agree": 3, "disagree": 0}, "on_each_pair's_order": {"agree": 3, "disagree": 0}, "mean_difference": -0.12, "mean_absolute_difference_as_percent_of_the_mean_size": 2.9, "mean_absolute_difference_in_changes_between_members_as_percent_of_their_mean_size": 0.0}, "PBEsol against r²SCAN+rVV10": {"on_each_member's_sign": {"agree": 3, "disagree": 0}, "on_each_pair's_order": {"agree": 3, "disagree": 0}, "mean_difference": 0.58, "mean_absolute_difference_as_percent_of_the_mean_size": 13.9, "mean_absolute_difference_in_changes_between_members_as_percent_of_their_mean_size": 10.0}, "LDA against r²SCAN+rVV10": {"on_each_member's_sign": {"agree": 3, "disagree": 0}, "on_each_pair's_order": {"agree": 3, "disagree": 0}, "mean_difference": 0.54, "mean_absolute_difference_as_percent_of_the_mean_size": 12.9, "mean_absolute_difference_in_changes_between_members_as_percent_of_their_mean_size": 10.0}, "HSE06 against r²SCAN+rVV10": {"on_each_member's_sign": {"agree": 3, "disagree": 0}, "on_each_pair's_order": {"agree": 3, "disagree": 0}, "mean_difference": 0.1, "mean_absolute_difference_as_percent_of_the_mean_size": 2.4, "mean_absolute_difference_in_changes_between_members_as_percent_of_their_mean_size": 10.0}}}, {"quantity": "the wurtzite phase's thickness coupling kt², in %", "methods_and_checks": ["DFT, for one domain at 0 K, from structures that the learned potential PET-MAD proposed. Each functional has its own relaxations. Against measurements, the coupling of stress-free cells in r²SCAN+rVV10 had errors of −4 to +94% (7 values) in AlN and its alloys."], "members": [{"member": "B", "r²SCAN+rVV10": 6.6, "r²SCAN": 6.2, "PBEsol": 7.4, "LDA": 7.8, "HSE06": 6.9}, {"member": "In", "r²SCAN+rVV10": 7.0, "r²SCAN": 6.5, "PBEsol": 7.7, "LDA": 8.1, "HSE06": 7.2}, {"member": "Ga", "r²SCAN+rVV10": 6.8, "r²SCAN": 6.4, "PBEsol": 7.5, "LDA": 7.9, "HSE06": 7.1}], "agreement": {"margin": 0.15, "all methods": {"on_each_member's_sign": {"agree": 3, "disagree": 0}, "on_each_pair's_order": {"agree": 1, "disagree": 0, "too_close_to_tell": 2}}, "r²SCAN against r²SCAN+rVV10": {"on_each_member's_sign": {"agree": 3, "disagree": 0}, "on_each_pair's_order": {"agree": 2, "disagree": 0, "too_close_to_tell": 1}, "mean_difference": -0.433, "mean_absolute_difference_as_percent_of_the_mean_size": 6.4, "mean_absolute_difference_in_changes_between_members_as_percent_of_their_mean_size": 25.0}, "PBEsol against r²SCAN+rVV10": {"on_each_member's_sign": {"agree": 3, "disagree": 0}, "on_each_pair's_order": {"agree": 2, "disagree": 0, "too_close_to_tell": 1}, "mean_difference": 0.733, "mean_absolute_difference_as_percent_of_the_mean_size": 10.8, "mean_absolute_difference_in_changes_between_members_as_percent_of_their_mean_size": 25.0}, "LDA against r²SCAN+rVV10": {"on_each_member's_sign": {"agree": 3, "disagree": 0}, "on_each_pair's_order": {"agree": 2, "disagree": 0, "too_close_to_tell": 1}, "mean_difference": 1.13, "mean_absolute_difference_as_percent_of_the_mean_size": 16.7, "mean_absolute_difference_in_changes_between_members_as_percent_of_their_mean_size": 25.0}, "HSE06 against r²SCAN+rVV10": {"on_each_member's_sign": {"agree": 3, "disagree": 0}, "on_each_pair's_order": {"agree": 2, "disagree": 0, "too_close_to_tell": 1}, "mean_difference": 0.267, "mean_absolute_difference_as_percent_of_the_mean_size": 3.9, "mean_absolute_difference_in_changes_between_members_as_percent_of_their_mean_size": 25.0}}}, {"quantity": "the wurtzite phase's C33, in GPa", "methods_and_checks": ["DFT, for one domain at 0 K, from structures that the learned potential PET-MAD proposed. Each functional has its own relaxations. Against measurements, the stiffness of stress-free cells in r²SCAN+rVV10 had errors of −16 to +14% (19 values) in AlN and its alloys."], "members": [{"member": "B", "r²SCAN+rVV10": 368.0, "r²SCAN": 367.0, "PBEsol": 340.0, "LDA": 356.0, "HSE06": 365.0}, {"member": "In", "r²SCAN+rVV10": 353.0, "r²SCAN": 352.0, "PBEsol": 326.0, "LDA": 342.0, "HSE06": 350.0}, {"member": "Ga", "r²SCAN+rVV10": 361.0, "r²SCAN": 360.0, "PBEsol": 332.0, "LDA": 348.0, "HSE06": 357.0}], "agreement": {"margin": 1.5, "all methods": {"on_each_member's_sign": {"agree": 3, "disagree": 0}, "on_each_pair's_order": {"agree": 3, "disagree": 0}}, "r²SCAN against r²SCAN+rVV10": {"on_each_member's_sign": {"agree": 3, "disagree": 0}, "on_each_pair's_order": {"agree": 3, "disagree": 0}, "mean_difference": -1.0, "mean_absolute_difference_as_percent_of_the_mean_size": 0.3, "mean_absolute_difference_in_changes_between_members_as_percent_of_their_mean_size": 0.0}, "PBEsol against r²SCAN+rVV10": {"on_each_member's_sign": {"agree": 3, "disagree": 0}, "on_each_pair's_order": {"agree": 3, "disagree": 0}, "mean_difference": -28.0, "mean_absolute_difference_as_percent_of_the_mean_size": 7.8, "mean_absolute_difference_in_changes_between_members_as_percent_of_their_mean_size": 13.3}, "LDA against r²SCAN+rVV10": {"on_each_member's_sign": {"agree": 3, "disagree": 0}, "on_each_pair's_order": {"agree": 3, "disagree": 0}, "mean_difference": -12.0, "mean_absolute_difference_as_percent_of_the_mean_size": 3.3, "mean_absolute_difference_in_changes_between_members_as_percent_of_their_mean_size": 13.3}, "HSE06 against r²SCAN+rVV10": {"on_each_member's_sign": {"agree": 3, "disagree": 0}, "on_each_pair's_order": {"agree": 3, "disagree": 0}, "mean_difference": -3.33, "mean_absolute_difference_as_percent_of_the_mean_size": 0.9, "mean_absolute_difference_in_changes_between_members_as_percent_of_their_mean_size": 6.7}}}]}